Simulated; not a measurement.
{"material": "amorphous Ge₂₆Te₇₄", "nominal_atomic_percent": {"Ge": 26.0, "Te": 74.0}, "how_its_cells_were_made": "A learned potential (a NEP) cooled 6 melts of about 100 atoms (starting temperature 1200 K) at 0.7 K/ps, under 0.3 GPa, and another, PET-MAD, annealed them. VASP, in r²SCAN+rVV10 without spin, then relaxed each glass's atoms and volume at 0 K. The melts were cooled under a load, which was chosen to bring six trial glasses near their measured densities. So fast a quench leaves more disorder than a real glass has, and the composition may really crystallise or unmix.", "cell": "Number 2 of 6. One cell's values scatter about the glass's.", "atoms_in_the_cell": {"Ge": 26, "Te": 74}, "structure": {"method": "A learned potential's quench, last relaxed in r²SCAN+rVV10 by our DFT code.", "cubic_cell_side_angstrom": 15.236, "positions_angstrom": {"Ge": [[11.01, 7.62, 0.38], [11.08, 13.66, 11.46], [3.44, 8.12, 3.41], [13.47, 11.29, 3.69], [1.81, 2.59, 7.72], [10.38, 3.5, 3.08], [10.58, 1.05, 8.66], [1.56, 2.13, 12.39], [1.96, 9.83, 9.69], [4.17, 1.15, 9.78], [7.86, 1.14, 6.44], [7.54, 6.05, 8.81], [4.37, 5.56, 5.72], [10.11, 3.63, 9.06], [14.19, 10.55, 12.12], [3.57, 3.94, 1.55], [1.23, 14.18, 14.44], [13.15, 7.66, 5.63], [5.48, 8.88, 8.69], [3.42, 7.65, 0.98], [8.4, 9.48, 12.48], [13.47, 1.05, 13.34], [3.27, 11.78, 1.33], [13.62, 4.45, 7.63], [10.75, 10.65, 6.66], [7.76, 13.52, 3.46]], "Te": [[4.9, 6.31, 8.66], [7.9, 10.99, 4.19], [8.57, 8.4, 0.94], [5.93, 13.36, 1.56], [3.72, 13.75, 13.69], [11.22, 1.0, 12.01], [6.43, 7.76, 12.32], [1.66, 8.69, 7.15], [3.06, 12.64, 7.25], [9.06, 4.88, 6.87], [13.32, 0.34, 0.64], [8.59, 10.81, 14.72], [1.17, 10.27, 13.6], [12.01, 11.73, 13.03], [13.39, 1.93, 8.35], [8.51, 13.49, 12.07], [15.15, 11.51, 9.87], [13.06, 5.06, 5.13], [5.03, 2.35, 11.91], [14.24, 8.02, 7.98], [8.29, 11.64, 6.82], [4.38, 9.78, 15.15], [1.89, 6.53, 4.86], [4.49, 10.19, 6.57], [4.9, 0.48, 2.8], [1.05, 6.98, 0.13], [5.05, 5.71, 0.41], [4.41, 2.75, 7.71], [1.1, 4.83, 1.83], [14.45, 3.35, 12.67], [6.31, 14.54, 5.42], [7.9, 3.34, 1.79], [12.04, 12.53, 5.45], [3.07, 4.26, 11.87], [11.92, 5.57, 9.26], [1.55, 0.82, 9.68], [13.87, 0.61, 5.97], [10.77, 5.91, 13.65], [0.43, 12.48, 6.53], [1.11, 1.8, 5.3], [0.5, 12.0, 0.51], [9.94, 14.91, 2.82], [4.03, 3.29, 4.03], [0.8, 1.06, 0.72], [10.4, 1.14, 5.96], [7.5, 0.64, 14.75], [11.98, 3.93, 0.91], [14.65, 8.93, 3.88], [5.35, 14.05, 9.88], [12.74, 9.59, 0.03], [12.68, 6.37, 1.96], [11.44, 13.44, 8.87], [14.95, 14.37, 12.33], [7.1, 3.46, 5.38], [0.87, 4.95, 8.3], [11.63, 11.31, 1.84], [3.06, 12.96, 11.1], [8.36, 4.6, 10.8], [8.61, 3.13, 14.31], [11.95, 10.58, 8.94], [0.09, 13.24, 3.83], [7.66, 0.88, 8.96], [4.68, 9.6, 11.11], [1.32, 7.91, 11.49], [2.73, 10.6, 3.66], [10.66, 8.38, 5.4], [10.5, 8.05, 11.83], [5.75, 7.52, 4.42], [13.77, 7.96, 11.86], [8.08, 8.59, 8.4], [3.97, 1.66, 0.3], [8.84, 5.72, 2.82], [9.63, 14.23, 0.19], [8.2, 11.23, 10.55]]}}, "density": {"method": "The volume that VASP's r²SCAN+rVV10 gave after the learned potential's quench.", "known_error": "It was about 4% under the measured density in 32 chalcogenide glasses and films.", "g_per_cm3": 5.32}, "thermal_conductivity": {"method": "Calculated by the harmonic theory of Allen and Feldman, in r²SCAN+rVV10 without spin, by our plane-wave PAW DFT code. That relaxed the cell's atoms again at its volume, to 0.003 eV/Å, and found its force constants by perturbation theory, at 300 eV and Γ. They were interpolated to 4×4×4 wavevectors. The long-ranged forces of the Born charges are left out in this cell, where the filled and empty levels at that k-point, which may be a defect's, lie within 0.5 eV, and the levels there are smeared by 0.05 eV. A mode's diffusivity sums its couplings to the others by the heat flux, and we gave that sum's delta function a Gaussian's standard deviation of 0.27 meV, which is four spacings of the lower half of the modes. The modes have Bose–Einstein statistics, and the structure is frozen at every temperature. Anharmonicity, the long free paths of sound waves, any electrons' heat and a film's interfaces are left out.", "known_error": "It usually reads low, and it failed its check on changes. For about 35 chalcogenide glasses and films at room temperature, it gave a median of about 0.75 of the measured value, and 0.6 to 1.15 for eight in ten. Most bulk selenides read about 0.7, as did Ge₂Sb₂Te₅, the best-measured film, while one laboratory's films and two Te-rich glasses mostly read high. It followed the changes among bulk Ge–Ga–Se glasses, but among like tellurides it did worse than assuming none. Other temperatures are unchecked, and many such glasses soften or crystallise below 600 K.", "cautions": ["Some of these results are doubtful; see the notes after them."], "at_300_k_w_per_m_k": 0.117, "along_x_y_and_z_at_300_k_w_per_m_k": [0.12, 0.12, 0.112], "by_temperature_w_per_m_k": {"100 K": 0.111, "150 K": 0.115, "200 K": 0.116, "250 K": 0.117, "300 K": 0.117, "400 K": 0.118, "500 K": 0.118, "600 K": 0.118}, "notes_on_the_results": {"cautions": ["In this cell, some interpolated modes away from Γ are imaginary, and are left out."]}}, "run_times": ["r²SCAN+rVV10 relaxation, perturbation theory and Allen–Feldman sums in our DFT code (100 atoms): 3,180 s on 16 vCPUs (AMD EPYC)."]}